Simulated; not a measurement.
{"title": "Selective deposition: a molecule's loss from a full layer of BuSH [butanethiol] on amorphous MoO₃ with 4.1 OH per nm² (a model of molybdenum's native oxide), by heat", "notation": "A star marks what is bound to the surface. Where an atom or a bond is called the face's, it may be the layer's.", "scope": "Only a few sorts of loss were searched, and “the by-product” is whatever leaves the layer. The molecule's going back as it came isn't among them. A step that takes a proton of the face's was tried only for a molecule with one nearby. No other isomer of what leaves was searched.", "series": [{"series": "Selective deposition: a molecule's loss from a layer of BuSH [butanethiol] on each surface, by heat", "what_changes": "the surface"}, {"series": "Selective deposition: a molecule's loss from a layer of each inhibitor on amorphous MoO₃ with 4.1 OH per nm² (a model of molybdenum's native oxide), by heat", "what_changes": "the inhibitor"}], "method": {"slab": "The slab is a free film of fixed area, which a learned potential quenched from the melt, gave three split water molecules on top, and annealed. r²SCAN+rVV10 then relaxed it, and found no lower form in three anneals of 2 ps from 600 K. Its lower part is held, and its back is bare. It carries a layer of C₄H₉S from BuSH, held by S–Mo bonds, in place of some of the face's OH (BuSH + OH* → C₄H₉S* + H₂O), with 6 in the cell, or 4.1 per nm². Learned potentials proposed that packing, and it's full by our own criterion. For each sort of loss up to three molecules were tried, from the half that the potential finds better held (or the nearest pairs, for a disulfide), and the easiest is given. A weaker one may go sooner, and the last ones later. For this record DFT relaxed all but the 43 held atoms of the slab's 177 (Mo₂₄C₂₄H₅₄S₆O₆₉), in a periodic cell of 13.00 by 13.00 Å at 120° (1.46 nm²) that is 32.5 Å high.", "dft": "Plane-wave PAW DFT, with a cutoff of 540 eV (around which the plane waves fade out), the Γ point alone, Gaussian smearing of 0.01 eV and a dipole correction. Each gas is one molecule in a box, at the same cutoff. Structures were converged on r²SCAN+rVV10's own forces, to 0.03 eV/Å unless a doubt says otherwise, by our optimiser, in which a learned potential only chooses the next point. Each energy is then a single point with a search for lower electronic states, magnetic ones included. The values in HSE06-D3(BJ), optB88-vdW and rev-vdW-DF2 are such single points on r²SCAN+rVV10's structures, and not those methods' own minima or saddles. ωB97M-V was run only where r²SCAN+rVV10 gives the slab a gap of over 1.2 eV in all the states concerned.", "search_for_reactions": "The sorts of reaction were chosen by rule, from the molecule's groups and the face's sites. Each was searched with the potential PET-MAD (PET-MAD-S 1.6, learned from r²SCAN without spin), with D3(BJ) added, from many conformers at a few sites of each kind, by climbing from half-made bonds and by driving them. DFT followed the likeliest paths of the likeliest sorts, going by their tops and by how firmly their products are held. A product is its own path's, and a lower one may lie at another site. A saddle has a negative curvature in DFT, and was followed down on both sides. No barrier was searched for between the layer and a path's own start. A lower path, or another reaction altogether, may exist.", "warnings": "The optimiser's points go through the program's interface for dynamics, which can warn of a trajectory's energy whenever the search jumps to an unrelated structure. A real change of electronic state at a given structure shows against its single point, and is then listed as a doubt.", "states": "All of these are r²SCAN+rVV10's, unless a key names another method. An atom's number is its place in the cell, and a bonded neighbour is any atom within about 1.3 times the sum of the covalent radii, which at a saddle can be a mere contact. Energies count from the surface before the step, with any arriving gas far away. An imaginary wavenumber is from DFT's curvature along a direction that the optimiser's model gave, so its size is a lower limit. Atoms' moments are Hirshfeld's. A slab's gap and edges are those of the whole thin slab at its k-points, surface states and underside included, so they aren't the material's own. Where a molecule has no bound empty level, its LUMO is a state of its box. The dipole is the whole cell's, and is positive where its positive end is on top. Lists of vibrations hold the other atoms still, and so can give a smaller imaginary one. Positions are those of the molecule and the atoms that hold it, with the vacuum along +z."}, "known_errors": ["This method's transition states missed our check against measurements: r²SCAN+rVV10 put 18 of 19, mostly of small molecules on silicon and metals, lower against the gas than experiments do, and was off by 0.38 eV on average (76% of their mean size, or 3.7 decades in a rate at 250 °C), and rev-vdW-DF2 by 0.30 eV (59%). A second check judged r²SCAN+rVV10's mean errors by pass marks that we fixed beforehand. Its measurements are mostly of small molecules, and its desorptions mostly of weakly bound ones, near 200 K. The 55 free-energy barriers to desorption from metals were 22% off, mostly too high, which passes, but is no better than guessing one value for all (rev-vdW-DF2 was 30% off, mostly too low, and misses). Without Au and Ag r²SCAN+rVV10's error is 32%, which would miss. The 31 on bare oxides and graphite were 18% off, which passes (rev-vdW-DF2 was 29% off, and misses). The 20 prefactors of desorption were 1.5 decades off, mostly too high, which only just passes, but is no better than guessing one value for all. The 16 free-energy barriers to a first reaction on metals were 26% off, mostly too low, which misses (rev-vdW-DF2 was 26% off, mostly too low, and misses). The 14 free-energy barriers to a layer's decomposition on metals were 51% off, mostly too high, which misses, and is no better than guessing one value for all (rev-vdW-DF2 was 50% off, and misses). The worst was four times too high, in a perfect layer that left its fragments no free site, and 3 more layers gave no value. The 10 chances that a precursor reacts at a collision were 4.2 decades off, too high in 8, which misses, and is no better than guessing one value for all (rev-vdW-DF2 was 4.0 decades off, too high in 8, and misses). About half of those references are our estimates from the dose that saturates a face, whereas the calculation is for its best site. The 12 chances that H₂ or CH₄ reacts at a collision with a metal were 1.6 decades off, too high in 12, which passes (rev-vdW-DF2 was 1.0 decades off, too high in 10, and passes). The 43 full layers' densities were 27% off, which misses. On metals the outcome was right for 42 of 43 molecules that react on heating, and 18 of 27 that leave whole, which misses. Another 5 of its slowest cases hadn't ended. No rate was checked for a precursor of Mo, Ru or Hf, on a native oxide, or for any precursor on a layer.", "Outside the rates, energies are electronic ones, extrapolated to no smearing, with no zero-point, thermal or entropy terms and no spin–orbit coupling. They hold for this slab and coverage, and the slab's size wasn't varied for this case.", "The layer is one small, perfect patch, and its neighbours' rearranging adds noise to every energy. A molecule beside a gap, a step or an earlier loss may go much sooner. One that has made further bonds to the face or to its neighbours, which this layer leaves out, may go much later.", "These are calculated steps on ideal slabs, and no forecast of whether or where a film grows, even where the methods agree. A rule that we built on such steps called 22 of 50 published cases of selective deposition rightly (44%), where always saying “no selectivity” gets 25."], "doubts": ["This is one patch of 1.5 nm² of one glass, whose sites differ from each other and from other patches'. It has a hollow about 5 Å deep. All of its Mo is Mo(VI), where a real native oxide has lower oxides and the metal beneath it, which can take or give electrons.", "Some of these results are doubtful; see the notes after them."], "reactions": [{"sort": "loss of an alkene", "equation": "C₄H₉S* → C₄H₈ + SH*", "reacting_bonds": {"where_the_path's_search_began": "with a hydrogen going to an S atom bonded to one C and one Mo, for the third molecule that was tried", "bonds_to_form": ["H105–S98"], "bonds_to_break": ["S98–C97", "C96–H105"]}, "outcome": "One saddle was found on the path.", "doubts": ["Some of these results are doubtful; see the notes after them."], "values": [{"quantity": "energy of the highest saddle, from the surface before it", "eV": {"r²SCAN+rVV10": 2.08, "HSE06-D3(BJ)": 2.16, "optB88-vdW": 2.09, "rev-vdW-DF2": 2.04}, "agreement": "The slab's 4 methods with dispersion agree on the sign, and span 0.12 eV, or 6% of r²SCAN+rVV10's value."}, {"quantity": "reaction energy with all the products on the surface, from the surface before it", "eV": {"r²SCAN+rVV10": 1.03, "HSE06-D3(BJ)": 1.09, "optB88-vdW": 0.95, "rev-vdW-DF2": 0.99}, "agreement": "The slab's 4 methods with dispersion agree on the sign, and span 0.14 eV, or 14% of r²SCAN+rVV10's value."}, {"quantity": "reaction energy with the by-product in the gas, from the surface before it", "eV": {"r²SCAN+rVV10": 1.64, "HSE06-D3(BJ)": 1.76, "optB88-vdW": 1.79, "rev-vdW-DF2": 1.57}, "agreement": "The slab's 4 methods with dispersion agree on the sign, and span 0.22 eV, or 13% of r²SCAN+rVV10's value."}, {"quantity": "desorption energy of the by-product, which includes the surface's relaxation afterwards, with no barrier searched for", "eV": {"r²SCAN+rVV10": 0.61, "HSE06-D3(BJ)": 0.68, "optB88-vdW": 0.84, "rev-vdW-DF2": 0.58}, "agreement": "The slab's 4 methods with dispersion agree on the sign, and span 0.26 eV, or 43% of r²SCAN+rVV10's value."}], "notes": ["HSE06-D3(BJ)'s values are less sure, since the program warned of the surface before the step, the path's start, the saddle, the path's end and the surface after the step (dispersion reference change, gap may close)."], "states": [{"state": "the path's start", "is": "a minimum", "energy_eV": -0.02, "lengths_Å": {"H105–S98": 2.91, "S98–C97": 1.82, "C96–H105": 1.1}, "bonded_neighbours_Å": {"C96": "H105 1.10, H104 1.10, C97 1.52, C95 1.53", "C97": "H107 1.09, H106 1.10, C96 1.52, S98 1.82", "S98": "C97 1.82, Mo71 2.33", "H105": "C96 1.10"}, "bader_charges_e": {"C96": 0.06, "C97": -0.06, "S98": -0.3, "H105": -0.03}, "gap_eV": {"r²SCAN+rVV10": 1.14, "HSE06-D3(BJ)": 1.69}, "dipole_e_Å": 1.73}, {"state": "the saddle", "is": "a saddle", "energy_eV": 2.08, "lengths_Å": {"H105–S98": 1.47, "S98–C97": 1.85, "C96–H105": 1.7}, "angles_deg": {"C97–S98–H105": 79, "C96–H105–S98": 100}, "imaginary_wavenumber_per_cm": 1036, "bonded_neighbours_Å": {"C96": "H104 1.09, C95 1.47, C97 1.48", "C97": "H107 1.09, H106 1.09, C96 1.48, S98 1.85", "S98": "H105 1.47, C97 1.85, Mo71 2.45", "H105": "S98 1.47"}, "bader_charges_e": {"C96": -0.07, "C97": -0.02, "S98": -0.08, "H105": 0.09}, "moments_muB": {"cell": 0.0, "C96": 0.38, "Mo71": -0.33, "Mo12": -0.25, "S98": 0.14}, "gap_eV": {"r²SCAN+rVV10": 0.38, "HSE06-D3(BJ)": 0.7}, "dipole_e_Å": 1.83}, {"state": "the path's end", "is": "a minimum", "energy_eV": 1.03, "lengths_Å": {"H105–S98": 1.35, "S98–C97": 3.85, "C96–H105": 4.39}, "bonded_neighbours_Å": {"C96": "H104 1.09, C97 1.33, C95 1.49", "C97": "H106 1.08, H107 1.09, C96 1.33", "S98": "H105 1.35, Mo71 2.38", "H105": "S98 1.35"}, "bader_charges_e": {"C96": -0.04, "C97": -0.06, "S98": -0.33, "H105": 0.01}, "gap_eV": {"r²SCAN+rVV10": 1.19, "HSE06-D3(BJ)": 1.84}, "dipole_e_Å": 1.67}, {"state": "the surface after the step", "is": "a minimum", "lengths_Å": {"H105–S98": 1.35}, "bonded_neighbours_Å": {"S98": "H105 1.35, Mo71 2.39", "H105": "S98 1.35"}, "bader_charges_e": {"S98": -0.34, "H105": 0.01}, "gap_eV": {"r²SCAN+rVV10": 1.17, "HSE06-D3(BJ)": 1.82}, "band_edges_from_the_vacuum_eV": {"r²SCAN+rVV10": {"highest_filled": -5.72, "lowest_empty": -4.55}, "HSE06-D3(BJ)": {"highest_filled": -6.21, "lowest_empty": -4.39}}, "dipole_e_Å": 1.74}, {"state": "the leaving gas", "is": "a molecule of C₄H₈", "bonded_neighbours_Å": {"C96": "H104 1.09, C97 1.33, C95 1.50", "C97": "H107 1.08, H106 1.08, C96 1.33"}, "bader_charges_e": {"C96": -0.03, "C97": -0.05}, "homo_lumo_gap_eV": {"r²SCAN+rVV10": 6.05, "HSE06-D3(BJ)": 6.51}}], "vibrations_at_its_top": {"method": "r²SCAN+rVV10, harmonic, with imaginary wavenumbers written as negative", "moving_atoms": "C4H9S", "zero_point_energy_less_the_reactants_eV": -0.19, "wavenumbers_per_cm": [3165, 3121, 3101, 3082, 3080, 3014, 3006, 2857, 1824, 1493, 1482, 1452, 1415, 1398, 1385, 1298, 1251, 1203, 1167, 1129, 1060, 1047, 1043, 953, 879, 841, 765, 656, 629, 484, 413, 312, 275, 248, 176, 153, 149, 125, 115, 79, 52, -1038]}, "positions_Å": {"the saddle": "Mo71 4.69 10.39 15.85; C94 3.19 4.48 18.39; C95 2.52 5.54 17.53; C96 2.76 6.93 17.93; C97 2.35 8.01 17.00; S98 4.01 8.07 16.18; H99 2.88 3.48 18.08; H100 4.28 4.53 18.28; H101 2.95 4.60 19.45; H102 1.42 5.42 17.54; H103 2.76 5.40 16.47; H104 2.93 7.19 18.97; H105 4.33 7.29 17.39; H106 2.15 8.98 17.46; H107 1.60 7.73 16.26", "the surface after the step": "Mo71 4.64 10.30 15.91; S98 4.18 8.12 16.77; H105 4.55 7.38 15.72"}, "notes_on_the_results": {"doubts": ["The single point of the saddle, whose energy is the one used, lies 0.13 eV below the run that made its structure, so the two are probably in different electronic states."]}}], "rates": {"about": "Rates are by transition-state theory, from each named method's energies on r²SCAN+rVV10's structures, with a value for each temperature. The spread is the range of the methods' logarithms. rev-vdW-DF2 and optB88-vdW are close kin, so their agreement shows little. Gases are ideal, with their translation, rigid rotation, symmetry number and spin. Calculated vibrations are r²SCAN+rVV10's harmonic ones, of the whole molecule and of the surface's light atoms that it engages. A small imaginary one counts as real, and any under 50 cm⁻¹ is raised to that. Every site is taken to cover 0.2 nm², to match the calculated one, to ignore its neighbours and to trap each molecule that strikes it while it's empty. Desorption follows from that by detailed balance. “At once” marks a constant over kT/h, about 10¹³ s⁻¹, where this theory fails and no spread is given. A reaction's rate is how fast an unreacted site is converted for good, if that were its only reaction. A layer's group that leaves as a molecule counts as lost only once it's in the gas. Tunnelling, other conformers and a weakly bound molecule's free gliding are left out, so the spread isn't the whole error. These are single steps on an ideal face, and not rates of growth.", "celsius": [150, 250, 350, 450], "reactions": [{"equation": "C₄H₉S* → C₄H₈ + SH*", "vibrations": "calculated", "over_its_transition_state": {"log10_prefactor_per_second_at_250_C": 13.6, "arrhenius_activation_energy_eV_at_250_C": {"r²SCAN+rVV10": 1.94, "rev-vdW-DF2": 1.9, "optB88-vdW": 1.95, "HSE06-D3(BJ)": 2.02}, "log10_rate_constant_per_second": {"r²SCAN+rVV10": [-9.5, -5.1, -2.0, 0.1], "rev-vdW-DF2": [-9.0, -4.7, -1.7, 0.4], "optB88-vdW": [-9.5, -5.1, -2.1, 0.1], "HSE06-D3(BJ)": [-10.4, -5.8, -2.7, -0.4], "spread": [1.4, 1.1, 1.0, 0.8]}}, "log10_reverse_rate_constant_per_second": {"r²SCAN+rVV10": [-0.6, 1.6, 3.2, 4.3], "rev-vdW-DF2": [-0.6, 1.7, 3.2, 4.3], "optB88-vdW": [-1.6, 0.8, 2.5, 3.7], "HSE06-D3(BJ)": [-0.9, 1.4, 3.0, 4.1], "spread": [1.0, 0.9, 0.7, 0.6]}, "desorption_of_its_by_product": {"log10_prefactor_per_second_at_250_C": 16.2, "arrhenius_activation_energy_eV_at_250_C": {"r²SCAN+rVV10": 0.51, "rev-vdW-DF2": 0.48, "optB88-vdW": 0.74, "HSE06-D3(BJ)": 0.57}, "log10_rate_constant_per_second": {"r²SCAN+rVV10": [10.1, 11.3, 12.1, 12.6], "rev-vdW-DF2": [10.5, 11.6, 12.3, 12.8], "optB88-vdW": [7.4, 9.1, 10.2, 11.0], "HSE06-D3(BJ)": [9.3, 10.7, 11.5, 12.1], "spread": [3.1, 2.5, 2.1, 1.8]}}, "log10_rate_per_site_per_second": {"r²SCAN+rVV10": [-9.5, -5.1, -2.0, 0.1], "rev-vdW-DF2": [-9.0, -4.7, -1.7, 0.4], "optB88-vdW": [-9.5, -5.1, -2.1, 0.1], "HSE06-D3(BJ)": [-10.4, -5.8, -2.7, -0.4], "spread": [1.4, 1.1, 1.0, 0.8]}}]}, "notes_on_the_results": {"doubts": ["The layer is crowded, in that its weakest molecule gains up to 0.3 eV less than a lone one in r²SCAN+rVV10. Any one molecule's loss can relieve that, so a fast loss may only thin the layer.", "D3's coefficients for Mo switch near these structures, by a step of about 0.18 eV for each such atom, so HSE06-D3(BJ)'s values are less sure."]}, "run_times": ["r²SCAN+rVV10 relaxation, with the learned potential PET-MAD choosing the steps, 3 runs (165 to 177 atoms): 152 to 749 s each on 16 vCPUs (AMD EPYC, Intel Xeon).", "r²SCAN+rVV10 single point, with a search for lower electronic states, 10 runs (165 to 177 atoms): 233 to 847 s each on 16 vCPUs (AMD EPYC, Intel Xeon).", "search for the step's paths with the learned potential PET-MAD and D3(BJ) (177 atoms): 7,711 s on 32 vCPUs (AMD EPYC).", "r²SCAN+rVV10 search for saddles and their ends in the DFT code, with the learned potential PET-MAD choosing the steps, 2 runs (177 atoms): 3,249 to 19,547 s each on 16 vCPUs (AMD EPYC).", "r²SCAN+rVV10 relaxation of a molecule in the DFT code, with the learned potential PET-MAD choosing the steps (12 atoms): 158 s on 8 vCPUs (Intel Xeon).", "r²SCAN+rVV10 single point of a molecule in the DFT code, with a search for lower electronic states (12 atoms): 63 s on 8 vCPUs (Intel Xeon).", "rev-vdW-DF2 single point of a molecule in the DFT code, with a search for lower electronic states (12 atoms): 19 s on 8 vCPUs (AMD EPYC).", "optB88-vdW single point of a molecule in the DFT code, with a search for lower electronic states (12 atoms): 19 s on 8 vCPUs (AMD EPYC).", "HSE06-D3(BJ) single point of a molecule in the DFT code, with a search for lower electronic states (12 atoms): 22 s on 8 vCPUs (AMD EPYC).", "rev-vdW-DF2 single point, with a search for lower electronic states (177 atoms): 61 s on 16 vCPUs (AMD EPYC).", "optB88-vdW single point, with a search for lower electronic states (177 atoms): 89 s on 16 vCPUs (Intel Xeon).", "HSE06-D3(BJ) single point, with a search for lower electronic states (177 atoms): 1,263 s on 16 vCPUs (Intel Xeon).", "rev-vdW-DF2 single points on 4 structures in the DFT code, with a search for lower electronic states (177 atoms): 429 s on 16 vCPUs (AMD EPYC).", "optB88-vdW single points on 4 structures in the DFT code, with a search for lower electronic states (177 atoms): 731 s on 16 vCPUs (Intel Xeon).", "HSE06-D3(BJ) single points on 4 structures in the DFT code, with a search for lower electronic states (177 atoms): 3,419 s on 16 vCPUs (AMD EPYC).", "r²SCAN+rVV10 force constants by finite differences in the DFT code, 4 runs (165 to 177 atoms): 388 to 4,907 s each on 16 vCPUs (AMD EPYC, Intel Xeon).", "r²SCAN+rVV10 force constants by finite differences in the DFT code (12 atoms): 361 s on 8 vCPUs (AMD EPYC)."]}